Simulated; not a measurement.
{"formula": "Fe4Pt5Ag", "space_group": "P4/mmm", "property": "plasma frequency and Fermi velocity", "method": {"name": "r²SCAN", "program": "The DFT code and BoltzTraP2 26.3.1", "known_error": "In our tests on 28 metals, its plasma frequencies missed the measured ones by 13% in the median and were mostly too high, most of all in the magnets Fe and FeSn, at 1.7 and 2.6 times the measured."}, "notes": ["BoltzTraP2 interpolated the bands from 380 irreducible k-points. The sums over the Fermi surface are at 300 K, without spin–orbit coupling. The plasma frequency is Drude's, unscreened. All electrons are taken to have one mean free path λ, which isn't calculated. Correlations that make electrons heavier are left out.", "These are the figures of the magnetic order that is given, and can change much with that order.", "The remaining notes are on the crystal's structure and ground state.", "r²SCAN puts the magnetic metals Cr, Fe and Co too low in energy beside many of their compounds, so one that has been made can seem unstable, most of all where that element is among its competing phases.", "r²SCAN can give a metal moments that are too large, or that the real one lacks, and can choose the wrong order."], "caution": "The crystal's structure or ground state is in some doubt; see the notes after the results.", "structure": {"cell": {"a": 2.754, "c": 18.959}, "sites": [["Fe", "2g", 0, 0, 0.0973], ["Fe", "2g", 0, 0, 0.2925], ["Pt", "1c", 0.5, 0.5, 0], ["Pt", "2h", 0.5, 0.5, 0.1947], ["Pt", "2h", 0.5, 0.5, 0.3861], ["Ag", "1b", 0, 0, 0.5]], "relaxed_in": "r²SCAN", "starting_structure": "a calculated one from the Alexandria database"}, "values": {"plasma_frequency_eV": 6.45, "rms_fermi_velocity_1e5_m_per_s": 6.01, "resistivity_times_mean_free_path_1e-16_ohm_m2": 8.62, "lowest_plasma_frequency_eV": 5.18, "highest_plasma_frequency_eV": 7.0, "resistivity_times_mean_free_path_along_best_axis_1e-16_ohm_m2": 6.89, "resistivity_times_mean_free_path_along_worst_axis_1e-16_ohm_m2": 17.3, "spin_polarisation_of_current_percent": 41}, "ground_state": {"method": "r²SCAN", "program": "dft", "energy_above_hull_meV_per_atom": 11, "magnetic_order": "ferromagnetic", "kind_of_order_is_decided_in_this_method": false}, "notes_on_the_results": {"notes": ["The plasma frequency is 7.00 eV in the ab plane and 5.18 along c, with a root mean square of 6.45.", "The resistivity times λ is 6.89 × 10⁻¹⁶ Ω m² in the ab plane and 17.3 along c, with a harmonic mean of 8.62.", "The mean plasma frequency is 5.41 eV for the majority spin and 3.51 eV for the minority spin, which add in squares. In these sums the two spins have 0.15 and 0.49 states per eV and atom, with root-mean-square velocities of 10.5 and 3.73 × 10⁵ m/s. With one relaxation time, the current's spin polarisation is 41%, in favour of the majority spin.", "The remaining notes are on the crystal's structure and ground state.", "The magnetic order is undecided, since the lowest states are too close to rank with confidence."]}, "run_times": {"this_property": ["r²SCAN single point with band energies, 6 runs (10 atoms, 648 k-points, spin-polarised): from 13 s (bands at 77 k-points) to 37 s (bands at 320 k-points) on 16 vCPUs (AMD EPYC), summing to 2.8 min.", "BoltzTraP2, band interpolation and Boltzmann transport, 3 runs (10 atoms, 29 bands): from 39 s (380 irreducible k-points) to 55 s (165 irreducible k-points) on 4 vCPUs (Intel Xeon), summing to 2.5 min.", "Together these used 55 vCPU-minutes."]}}